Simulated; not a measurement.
{"guest": "S", "face": "Ru(10-15)", "about": "S on the face and between the atoms under it. That bears on whether it gathers at the face of a growing film of Ru, or is buried in it. The face was cut from the crystal with a = 2.71, c = 4.28 Å. It has narrow (0001) terraces, between steps of both close-packed sorts.", "coverage": "1 S atom in the cell, or 1.0 on each nm²", "method": "Plane-wave PAW DFT in VASP 6.6.1, with its usual datasets at 450 eV. rev-vdW-DF2 made the structures, from the proposals of the learned potential PET-MAD. RPBE, BEEF-vdW and r²SCAN+rVV10 are single points on those, with all lengths scaled to each one's own lattice. The face is an ideal one, in a small cell with no other defect, and energies are electronic unless they say otherwise. The slab is Ru78, 9.6 Å thick with its lowest 21 atoms held, in a cell of 1.01 nm² by 23.3 Å. Its k-mesh is 2×3 shifted for structures and 3×4 shifted for energies, which are extrapolated from a Gaussian smearing of 0.2 eV, and have a dipole correction. The slab's runs have no spin, and each state was tested for a magnet from one start in rev-vdW-DF2. Against rev-vdW-DF2's, lengths are +0.9% in RPBE, +0.8% in BEEF-vdW, -0.3% in r²SCAN+rVV10. A depth is measured from the surface that a ball of radius 4 Å traces as it rolls over the film's nuclei. An atom is on the face where that is negative, shallow down to 2.15 Å, and deep from there to 4.3 Å.", "search": "PET-MAD relaxed 224 starts of the atom, on the face and under it, and found 23 minima that leave the other atoms on their sites. DFT relaxed the lowest few of each zone, and also started in up to three shallow holes where PET-MAD has no minimum. A zone's state is the lowest that ended there. Any structure in which whole planes of the film had slid was set aside, even if lower, since these values are for the unfaulted film. PET-MAD then tried 53 bands between near minima, and 48 pushes of the atom. A top is the highest saddle that DFT converged on the lowest route that was found between two states, and was followed down on both sides. A route may begin at any site on the face whose depth is less than −0.8 Å, since moves along the face are taken to be easier. A lower state or route may exist, and a hop this near the face needn't have the bulk's barrier. Last, as a test, each buried state with a film atom over 0.6 Å off its clean site was shaken at random, by about 0.08 Å an atom, and relaxed again. One such shake can miss an unstable state.", "known_errors": ["Our check against measurements, mostly quoted ones, had only lone atoms in pure metals, with no halogen and only two on a lattice site. It added the interstitials' zero-point energies. For the deepest H's energy against the enthalpy of solution in the bulk, in 14 cases (H), rev-vdW-DF2 was off by a mean 0.11 eV (24% of their mean size), and by 21% in the changes between them, which met our mark. The first figure is 42% in RPBE, 52% in BEEF-vdW and 23% in r²SCAN+rVV10. For the face's state against the deepest, beside the enthalpy of segregation, in 15 cases (C, S, Si and H), rev-vdW-DF2 was off by a mean 0.29 eV (23% of their mean size), and by 56% in the changes between them, which missed our mark. The first figure is 25% in RPBE, 25% in BEEF-vdW and 30% in r²SCAN+rVV10. Those on a lattice site were off by 0.70 eV (50%) and 0.75 eV (79%), against measurements that we had marked beforehand as weak.", "For the barriers against measured ones, most of which are of diffusion in the bulk and were set beside the inner hop's, in 15 cases (C, H, N and O), rev-vdW-DF2 was off by a mean 0.24 eV (18% of their mean size), and by 34% in the changes between them, which missed our mark. The first figure is 17% in RPBE, 19% in BEEF-vdW and 19% in r²SCAN+rVV10.", "In random samples, the differences between a case's states and tops moved by a mean 0.01 eV (1% of their mean size) and at most 0.10 eV, in 174 cases, with two more k-points each way in rev-vdW-DF2. Lone atoms' formation energies then moved by a mean 0.01 eV (1% of their mean size) and at most 0.14 eV, in 171 cases. The Bader charges' grid wasn't tested.", "Our DFT code, a second code with its own datasets, differed on the energies between states and tops by a mean 0.02 eV (1% of their mean size) and at most 0.14 eV, in 122 cases, and in r²SCAN+rVV10 by a mean 0.02 eV (1% of their mean size) and at most 0.15 eV, in 122 cases. It didn't repeat the formation energies.", "On lattice sites, a larger slab moved those differences in rev-vdW-DF2 by a mean 0.11 eV (13% of their mean size) and at most 0.53 eV, in 18 cases, and the formation energies by a mean 0.09 eV (5% of their mean size) and at most 0.59 eV, in 20 cases.", "Between the atoms, a larger slab moved those differences in rev-vdW-DF2 by a mean 0.08 eV (4% of their mean size) and at most 0.37 eV, in 9 cases, and the formation energies by a mean 0.05 eV (4% of their mean size) and at most 0.20 eV, in 9 cases.", "With three times the starts, on the same potential, 1 of 119 states and 1 of 15 tops were new or over 0.05 eV lower."], "states": {"on the face": {"formation_energy_eV": {"from": "H2S less H2, in the gas", "rev-vdW-DF2": -2.91, "RPBE": -2.28, "BEEF-vdW": -2.58, "r²SCAN+rVV10": -3.0, "range": "0.72 eV, 27% of their mean size", "signs": "agree"}, "in_rev-vdW-DF2": {"depth_Å": -1.65, "height_over_the_clean_face's_outermost_atoms_Å": 0.45, "nearest_neighbours_Å": {"Ru": [2.4, 2.4, 2.45, 2.45, 2.82]}, "bader_charge_e": -0.51, "largest_move_of_a_film_atom_Å": 0.04, "strain_energy_of_the_film_without_its_guests_on_the_structures_mesh_eV": 0.07, "wavenumbers_cm-1": "144 195 276", "it_and_its_neighbours_Å": "S 0.00 0.00 0.45; Ru -0.47 1.34 -1.49; Ru -0.17 -1.41 -1.49; Ru 2.09 -1.14 -0.12; Ru 1.81 1.56 -0.12; Ru -2.55 -0.28 -0.71"}}, "shallow": {"formation_energy_eV": {"from": "H2S less H2, in the gas", "rev-vdW-DF2": 1.14, "RPBE": 1.69, "BEEF-vdW": 1.34, "r²SCAN+rVV10": 1.21, "range": "0.55 eV, 41% of their mean size", "signs": "agree"}, "energy_over_that_on_the_face_eV": {"rev-vdW-DF2": 4.05, "RPBE": 3.98, "BEEF-vdW": 3.92, "r²SCAN+rVV10": 4.21, "range": "0.29 eV, 7% of their mean size", "signs": "agree"}, "in_rev-vdW-DF2": {"depth_Å": 1.81, "height_over_the_clean_face's_outermost_atoms_Å": -2.15, "nearest_neighbours_Å": {"Ru": [2.16, 2.27, 2.27, 2.35, 2.35]}, "bader_charge_e": -0.4, "largest_move_of_a_film_atom_Å": 1.49, "strain_energy_of_the_film_without_its_guests_on_the_structures_mesh_eV": 3.13, "wavenumbers_cm-1": "252 296 453", "it_and_its_neighbours_Å": "S 0.00 0.00 -2.15; Ru -0.79 -0.09 -0.14; Ru -0.23 -1.43 -3.90; Ru -0.53 1.35 -3.90; Ru 2.02 -1.17 -2.38; Ru 1.72 1.58 -2.38"}}, "deep": {"formation_energy_eV": {"from": "H2S less H2, in the gas", "rev-vdW-DF2": 3.55, "RPBE": 3.88, "BEEF-vdW": 3.58, "r²SCAN+rVV10": 3.71, "range": "0.33 eV, 9% of their mean size", "signs": "agree"}, "energy_over_that_on_the_face_eV": {"rev-vdW-DF2": 6.45, "RPBE": 6.17, "BEEF-vdW": 6.17, "r²SCAN+rVV10": 6.71, "range": "0.54 eV, 8% of their mean size", "signs": "agree"}, "in_rev-vdW-DF2": {"depth_Å": 3.71, "height_over_the_clean_face's_outermost_atoms_Å": -4.66, "nearest_neighbours_Å": {"Ru": [2.12, 2.15, 2.22, 2.22]}, "bader_charge_e": -0.42, "largest_move_of_a_film_atom_Å": 1.35, "strain_energy_of_the_film_without_its_guests_on_the_structures_mesh_eV": 5.01, "wavenumbers_cm-1": "244 305 556", "it_and_its_neighbours_Å": "S 0.00 0.00 -4.66; Ru 0.02 0.00 -2.54; Ru 0.98 0.11 -6.56; Ru -1.24 -1.57 -5.63; Ru -1.54 1.27 -5.63"}}}, "barriers": {"rates": "By transition-state theory for one atom, at kT/h over the highest in free energy of the top and the two states, with no tunnelling or count of equivalent paths. Only that atom vibrates, harmonically and as in rev-vdW-DF2, with modes under 50 cm⁻¹ raised to that. At a top it has the two modes across its own motion.", "°C": [200, 300, 400], "from the face to the shallow state": {"route": "PET-MAD's route has 2 saddles, of which DFT tried the highest 2. DFT tried the tops of 2 routes.", "inward": {"barrier_eV": {"rev-vdW-DF2": 4.78, "RPBE": 4.55, "BEEF-vdW": 4.55, "r²SCAN+rVV10": 4.94, "range": "0.39 eV, 8% of their mean size"}, "rev-vdW-DF2_zero_point_change_to_the_top_eV": 0.01, "rev-vdW-DF2_prefactor_at_300_°C_per_s": "2.0e+12", "log10_rate_constant_per_s": {"rev-vdW-DF2": [-38.6, -29.8, -23.5], "RPBE": [-36.2, -27.8, -21.8], "BEEF-vdW": [-36.2, -27.8, -21.8], "r²SCAN+rVV10": [-40.4, -31.2, -24.8], "range": [4.2, 3.4, 3.0]}}, "outward": {"barrier_eV": {"rev-vdW-DF2": 0.73, "RPBE": 0.57, "BEEF-vdW": 0.63, "r²SCAN+rVV10": 0.73, "range": "0.16 eV, 24% of their mean size"}, "rev-vdW-DF2_zero_point_change_to_the_top_eV": -0.02, "rev-vdW-DF2_prefactor_at_300_°C_per_s": "5.7e+12", "log10_rate_constant_per_s": {"rev-vdW-DF2": [5.2, 6.5, 7.5], "RPBE": [6.8, 7.9, 8.6], "BEEF-vdW": [6.2, 7.4, 8.2], "r²SCAN+rVV10": [5.1, 6.5, 7.4], "range": [1.7, 1.4, 1.2]}}, "top_in_rev-vdW-DF2": {"depth_Å": 0.23, "height_over_the_clean_face's_outermost_atoms_Å": -0.92, "nearest_neighbours_Å": {"Ru": [2.15, 2.22, 2.28, 2.29]}, "bader_charge_e": -0.39, "largest_move_of_a_film_atom_Å": 2.28, "strain_energy_of_the_film_without_its_guests_on_the_structures_mesh_eV": 4.26, "wavenumbers_cm-1": "318 400", "it_and_its_neighbours_Å": "S 0.00 0.00 -0.92; Ru -0.49 1.59 0.45; Ru 1.91 -0.40 0.13; Ru -2.09 -0.90 -0.80; Ru 0.40 -2.15 -1.60"}, "minima_on_its_two_sides_in_rev-vdW-DF2": {"outer": {"is": "with one of the film's atoms moved by over 1.5 Å", "depth_Å": -1.68, "eV_against_the_top_on_the_structures_mesh": -1.69}, "inner": {"is": "shallow", "depth_Å": 1.81, "eV_against_the_top_on_the_structures_mesh": -0.75}}}, "from the shallow state to the deep state": "Unknown, which doesn't show that it's high. The search hadn't ended after 70 DFT calculations."}, "doubts": ["Some of these results are doubtful; see the notes after them."], "notes_on_the_results": {"doubts": ["The shallow state has one of the film's atoms 1.5 Å off its site, so its energy includes that rearrangement.", "The shallow state isn't the lowest that was found. A structure with one of the film's atoms moved by over 1.5 Å lies 0.80 eV lower, in rev-vdW-DF2 on the structures' mesh, and such structures weren't sought for themselves.", "The deep state has one of the film's atoms 1.4 Å off its site, so its energy includes that rearrangement.", "The deep state isn't the lowest that was found. A structure with one of the film's atoms moved by over 1.5 Å lies 1.49 eV lower, in rev-vdW-DF2 on the structures' mesh, and such structures weren't sought for themselves."]}, "run_times": ["rev-vdW-DF2 single points on a crystal at several volumes in VASP (2 atoms): 370 s on 16 vCPUs (AMD EPYC).", "RPBE single points on a crystal at several volumes in VASP (2 atoms): 45 s on 16 vCPUs (AMD EPYC).", "BEEF-vdW single points on a crystal at several volumes in VASP (2 atoms): 384 s on 16 vCPUs (AMD EPYC).", "r²SCAN+rVV10 single points on a crystal at several volumes in VASP (2 atoms): 132 s on 16 vCPUs (AMD EPYC).", "a search with the learned potential PET-MAD, 5 runs (78 to 79 atoms): 22 to 4,858 s each on 16 vCPUs (AMD EPYC, Intel Xeon).", "rev-vdW-DF2 relaxation of a slab in VASP, with the learned potential PET-MAD choosing the steps, 16 runs (78 to 79 atoms): 1,023 to 6,602 s each on 16 vCPUs (AMD EPYC, Intel Xeon).", "rev-vdW-DF2 single point on a slab in VASP, with Bader's charges by critic2, 5 runs (78 to 79 atoms): 1,188 to 2,350 s each on 16 vCPUs (AMD EPYC, Intel Xeon).", "RPBE, BEEF-vdW and r²SCAN+rVV10 single points on a slab in VASP, 5 runs (78 to 79 atoms): 4,946 to 9,181 s each on 16 vCPUs (AMD EPYC).", "rev-vdW-DF2 test for spin in VASP (78 atoms): 2,540 s on 16 vCPUs (AMD EPYC).", "rev-vdW-DF2 test for spin, force constants of a guest, and single point without it in VASP, 4 runs (79 atoms): 4,375 to 6,513 s each on 16 vCPUs (AMD EPYC, Intel Xeon).", "rev-vdW-DF2 search for a saddle in VASP, with the learned potential PET-MAD choosing the steps, 3 runs (79 atoms): 3,389 to 4,450 s each on 16 vCPUs (AMD EPYC, Intel Xeon).", "rev-vdW-DF2 band between two minima in VASP, with the learned potential PET-MAD choosing the steps, 2 runs (79 atoms): 4,006 to 29,300 s each on 32 vCPUs (AMD EPYC, Intel Xeon).", "rev-vdW-DF2 relaxations from a saddle's two sides in VASP, with the learned potential PET-MAD choosing the steps (79 atoms): 11,283 s on 16 vCPUs (Intel Xeon).", "rev-vdW-DF2 relaxation of a molecule, and its single points in four functionals, in VASP, 2 runs (2 to 3 atoms): 132 to 206 s each on 16 vCPUs (AMD EPYC)."]}